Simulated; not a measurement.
{"formula": "Ba4SbAsI2", "space_group": "P2/m", "property": "spin–orbit splittings at the band edges", "method": {"name": "r²SCAN with spin–orbit coupling", "program": "dft", "known_error": "In our tests on 11 semiconductors with no atom heavier than tellurium, r²SCAN's split-off energies were typically 5% under the measured ones (in Carrier and Wei, arXiv:cond-mat/0403409), while its gaps are usually too narrow, and its spin splittings have had only one test against measurement (Sakano et al., arXiv:1205.3005)."}, "notes": ["The bands, and so the gap, were made self-consistent with spin–orbit coupling, with no atom moved.", "The crystal has an inversion, which with time reversal keeps every level twofold, so no band's spins are split.", "The remaining notes are on the crystal's structure and ground state.", "Without spin–orbit coupling, a narrow gap in r²SCAN+rVV10 of a compound of Sb, Te, Hg or Tl can be too wide as well as too narrow."], "caution": "Some of these results are doubtful; see the notes after them.", "values": {"r²SCAN_gap_without_the_coupling_eV": 1.19, "r²SCAN_gap_with_the_coupling_eV": 1.11, "valence_top_at": "Γ", "conduction_bottom_at": "Γ", "valence_spin_splitting_meV": 0, "valence_spin_splitting_coefficient_α_eV_Å": 0, "conduction_spin_splitting_meV": 0, "conduction_spin_splitting_coefficient_α_eV_Å": 0}, "structure": {"cell": {"a": 8.549, "b": 4.927, "c": 8.697, "beta": 109.12}, "sites": [["Ba", "2m", 0.2721, 0, 0.7904], ["Ba", "2n", 0.2478, 0.5, 0.2139], ["Sb", "1a", 0, 0, 0], ["As", "1e", 0.5, 0.5, 0], ["I", "1f", 0, 0.5, 0.5], ["I", "1g", 0.5, 0, 0.5]], "relaxed_in": "r²SCAN+rVV10", "starting_structure": "a calculated one from the Alexandria database"}, "ground_state": {"method": "r²SCAN+rVV10", "program": "dft", "energy_above_hull_meV_per_atom": 8, "magnetic_order": "none"}, "notes_on_the_results": {"notes": ["Without the coupling, the valence edge at Γ has three levels within 262 meV. With it, the second pair of levels there lies 209 meV lower than the first, and the third 392 meV lower. The closest fit to one threefold level has a split-off energy of 226 meV. That doesn't count as a value, since without the coupling another level lies only 58 meV beyond them, and may be among those pairs.", "Without the coupling, the conduction edge isn't a threefold level that lies clear of the other bands, so it gets no split-off energy."]}, "run_times": {"this_property": ["r²SCAN single point, 2 runs (8 atoms): 18 s (32 k-points) and 33 s (120 k-points) on 4 vCPUs (Intel Xeon).", "r²SCAN single point with band energies, 2 runs (8 atoms, 32 k-points): 19 s (bands at 10 k-points) and 38 s (bands at 68 k-points) on 4 vCPUs (Intel Xeon).", "r²SCAN+SOC single point with band energies (8 atoms, 32 k-points, with a search for the band edges over many further k-points): 16 s on 16 vCPUs (Intel Xeon).", "Together these used 11 vCPU-minutes."]}}